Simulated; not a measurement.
{"formula": "La4Rh3Zn", "space_group": "Pmm2", "property": "relaxed structure and formation energy", "method": {"name": "r²SCAN", "program": "dft", "known_error": "On alloys and other crystals with few anions or none in our tests, it missed measured formation enthalpies by 0.05 eV per atom and volumes by 1.5% on average. Its competing phases and elements may have used any of our builds. Put on one zero, their energies agreed within 0.13 meV per atom in nine of ten, but about one magnetic run in fifty ended in another state."}, "notes": ["A learned potential took the relaxation's first steps, and DFT finished it. No distortion of lower symmetry was looked for, except any that an order of spins or orbitals brings, so the crystal may be unstable against one.", "The hull is built from a list of measured and predicted phases of these elements, in the same method. Most of those were relaxed by a learned potential and then loosely by DFT, which in a few left the potential's cell as it was.", "In our tests the cohesive energies of 22 transition metals missed by 0.4 eV per atom on average, and a compound carries its elements' errors in proportion.", "The states at the Fermi level are averaged over about 0.1 eV.", "A label such as La1 counts that element's sites, in the structure's order.", "The formation energy is relative to double hcp La, fcc Rh and hcp Zn.", "Our list of phases has no other structure of this formula, so none was compared."], "values": {"formation_energy_eV_per_atom": -0.666, "energy_above_hull_meV_per_atom": 37, "cohesive_energy_eV_per_atom": 4.86, "band_gap_eV": 0.0, "states_at_fermi_level_per_eV_per_atom": 0.68, "unenhanced_sommerfeld_coefficient_mJ_per_K2_per_mol_of_atoms": 1.6, "density_g_per_cm3": 7.86, "volume_Å3_per_atom": 24.57, "magnetic_order": "none", "dimensions_of_bonding": 3, "is_polar": true, "nearest_neighbours_Å": {"Rh–Zn": 2.66, "La–Rh": 2.72}, "neighbours": {"La1": "3 Rh (1 at 2.84 and 2 at 3.01 Å), 4 Zn at 3.13 Å and 8 La (2 at 3.88, 4 at 3.94 and 2 at 4.02 Å)", "La2": "5 Rh (1 at 2.72 and 4 at 3.16 Å), 2 Zn at 3.08 Å and 8 La (4 at 3.80, 2 at 3.88 and 2 at 4.02 Å)", "La3": "7 Rh (4 at 3.05, 1 at 3.23 and 2 at 3.24 Å) and 8 La (2 at 3.63, 4 at 3.80 and 2 at 4.02 Å)", "La4": "6 Rh (4 at 3.04 and 2 at 3.15 Å), 1 Zn at 3.35 Å and 8 La (2 at 3.63, 4 at 3.94 and 2 at 4.02 Å)", "Rh1": "7 La (1 at 2.84, 4 at 3.04 and 2 at 3.24 Å) and 2 Rh at 3.09 Å", "Rh2": "7 La (1 at 2.72, 4 at 3.05 and 2 at 3.15 Å) and 2 Rh at 3.09 Å", "Rh3": "2 Zn at 2.66 Å (116° apart) and 7 La (2 at 3.01, 4 at 3.16 and 1 at 3.23 Å)", "Zn": "2 Rh at 2.66 Å (116° apart) and 7 La (2 at 3.08, 4 at 3.13 and 1 at 3.35 Å)"}, "lowest_mixture_of_other_formulas": [{"formula": "La4Rh3", "space_group": "I-43d", "share_of_atoms": 0.7, "formation_energy_eV_per_atom": -0.736, "structure_is_from": "the Materials Project"}, {"formula": "LaRhZn", "space_group": "Pnma", "share_of_atoms": 0.225, "formation_energy_eV_per_atom": -0.704, "structure_is_from": "the Materials Project"}, {"formula": "LaZn2", "space_group": "Imma", "share_of_atoms": 0.075, "formation_energy_eV_per_atom": -0.4, "structure_is_from": "the Materials Project"}], "energy_above_that_mixture_meV_per_atom": 37}, "structure": {"cell": {"a": 4.023, "b": 4.51, "c": 10.834}, "sites": [["La", "1a", 0, 0, 0], ["La", "1b", 0, 0.5, 0.2918], ["La", "1c", 0.5, 0, 0.504], ["La", "1d", 0.5, 0.5, 0.767], ["Rh", "1a", 0, 0, 0.738], ["Rh", "1b", 0, 0.5, 0.5432], ["Rh", "1c", 0.5, 0, 0.2061], ["Zn", "1d", 0.5, 0.5, 0.076]], "relaxed_in": "r²SCAN", "before_relaxation": {"source": "a calculated one from the Alexandria database", "space_group": "Pmm2", "cell": {"a": 4.023, "b": 4.476, "c": 11.003}, "sites": [["La", "1a", 0, 0, 0], ["La", "1b", 0, 0.5, 0.2914], ["La", "1c", 0.5, 0, 0.5062], ["La", "1d", 0.5, 0.5, 0.769], ["Rh", "1a", 0, 0, 0.7392], ["Rh", "1b", 0, 0.5, 0.5465], ["Rh", "1c", 0.5, 0, 0.2102], ["Zn", "1d", 0.5, 0.5, 0.0745]]}}, "notes_on_the_results": {"notes": ["No lower state came from starting with parallel or opposed spins."]}, "run_times": {"relaxation_and_ground_state": ["The learned potential PET-MAD, first guess at the structure, which DFT may not use (8 atoms): 18 s on 4 vCPUs (AMD EPYC).", "r²SCAN single point, 13 runs (8 atoms): from 15 s (168 k-points, light settings) to 41 s (168 k-points, spin-polarised, light settings) on 4 vCPUs (AMD EPYC), summing to 7.3 min.", "r²SCAN relaxation (8 atoms, 192 k-points, 8 steps): 21 s on 16 vCPUs (AMD EPYC).", "r²SCAN single point with band energies (8 atoms, 240 k-points, bands at 225 k-points): 18 s on 16 vCPUs (AMD EPYC).", "Together these used 41 vCPU-minutes."]}}